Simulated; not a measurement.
{"formula": "Rb3Np2PuS6", "space_group": "C2/m", "property": "Bader charges", "method": {"name": "r²SCAN+rVV10, with Bader's analysis of the density", "program": "our DFT code", "known_error": "In our tests on over 100 crystals, our DFT code's and VASP's mean charges of an element differed by 0.01 e in the median, and by about 0.3 e at most, in perchlorates, where our DFT code's match a calculation with all the electrons."}, "notes": ["A Bader charge is not an oxidation state: in a salt it's usually smaller, and in an alloy it also counts how the atoms share the space.", "Our own script averages the atoms' charges, and gives any maximum of the density on a bond between two like atoms of a non-metal or metalloid to those atoms.", "The values leave out spin–orbit coupling.", "The remaining notes are on the crystal's structure and ground state.", "A partly filled 5f shell has several states in r²SCAN, and a calculation can end in one that is up to 0.1 eV per atom above the lowest, with another gap and another ranking of the magnetic orders.", "The ground state's moments on neptunium and plutonium are the spins alone, without the orbital moments that spin–orbit coupling brings. The real moments on neptunium and plutonium, and their order, may be quite different, or they may vanish.", "r²SCAN puts the filled 5f levels of neptunium and plutonium too high and the empty ones too low, so the real gap may be much wider than r²SCAN's.", "The ground state's two gaps alone don't show whether spin–orbit coupling has inverted the bands.", "With spin–orbit coupling a gap in r²SCAN+rVV10 is usually too narrow, unless the bands are inverted, so it needn't be nearer the real one than the gap without.", "r²SCAN+rVV10 can choose the wrong magnetic order, or give one to a crystal that really has none."], "values": {"mean_charges_e": {"Rb": 0.79, "Np": 1.89, "Pu": 1.79, "S": -1.33}, "mean_basin_volumes_Å3": {"Rb": 27.8, "Np": 21.4, "Pu": 21.1, "S": 32.4}}, "structure": {"cell": {"a": 7.216, "b": 12.477, "c": 7.964, "beta": 107.62}, "sites": [["Rb", "2a", 0, 0, 0], ["Rb", "4g", 0, 0.3334, 0], ["Np", "4h", 0, 0.1664, 0.5], ["Pu", "2d", 0, 0.5, 0.5], ["S", "4i", 0.2323, 0, 0.6967], ["S", "8j", 0.2316, 0.3335, 0.6962]], "relaxed_in": "r²SCAN+rVV10", "starting_structure": "a calculated one from the Alexandria database"}, "ground_state": {"method": "r²SCAN+rVV10", "program": "our DFT code", "energy_above_hull_meV_per_atom": 0, "magnetic_order": "ferromagnetic"}, "run_times": {"this_property": ["Our DFT code, r²SCAN+rVV10 single point with Bader charges (12 atoms, 120 k-points, spin-polarised): 2.5 min on 16 vCPUs (AMD EPYC)."]}}